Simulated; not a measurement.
{"material": "amorphous SiO₂/largely crystalline HfO₂ with an oxide layer of 50% Lu and 50% Pa", "family": "dipole layers between amorphous silica and largely crystalline hafnia", "design": {"dopant": "Lu", "codopant": "Pa", "share": 50}, "added_cations_1e14_per_cm2": {"Lu": 3.63, "Pa": 3.63}, "method": "Learned potentials made this structure. NEP89 quenched the two films, and PET-MAD relaxed them, and then, with every mass set to 25 u, melted the middle of the stack at 5000 K, held it at 3200 K for 4.5 ps, cooled it to 1400 K in 9 ps and then to 100 K, and relaxed it. r²SCAN at 500 eV (PAW, Γ point, dipole correction) then relaxed it for up to 12 steps, towards 0.12 eV/Å. Atoms tagged 0 stayed where the potentials put them, and those tagged 2 moved as one body. The undoped stacks' and crystalline oxides' values were calculated beforehand in the DFT code, with the same PAW files. A threshold shift is the vacuum step of a blank, which is the same stack with a layer of HfO₂, less this stack's.", "check_against_measurements": "This method missed its check: for six elements, differences between mean shifts were 0.32 V off, where 0.25 was allowed and predicting no change gives 0.44. That supports a large change's direction, and not its size. The other quantities are unchecked. No measured shift was compared for Lu. No measured shift was compared for Pa.", "limits": "There is no silicon channel, gate metal or fixed charge, and the layer was put at the interface by hand. The potentials have no explicit long-range electrostatics. PET-MAD's energies favour large dipoles more than r²SCAN's do, so it probably exaggerates differences between layers. The slab's free faces can set its gap. The melt's height is fixed by an assumed volume for each oxide, which the added thickness mostly repeats.", "note": "This is one small glass. Its step scatters from glass to glass by 0.6 to 1.2 V, depending on the layer, so only the mean of many is a prediction. A state's shares are as the DFT code divides it among the atoms, and another division would give other shares.", "zero_of_the_shifts": "The blank only adds HfO₂ to HfO₂, which should shift nothing, yet its vacuum step lies 0.26 ± 0.05 V from that of the stack with no layer, for an unknown cause. So the zero of these shifts is unsure by about that much, and those from the blank were mostly more negative than the measured ones.", "threshold_shift_of_all_cells_V": {"mean": 0.011, "standard_error": 0.061, "cells": 128, "mean_from_the_stack_with_no_layer": 0.276}, "r2SCAN": {"vacuum_step_hafnia_less_silica_eV": -1.095, "slab_gap_eV": 2.463, "highest_filled_state_shares": {"Si": 0.02, "O": 0.95, "Hf": 0.0, "Pa": 0.0, "Lu": 0.03}, "lowest_empty_state_shares": {"Si": 0.0, "O": 0.12, "Hf": 0.01, "Pa": 0.87, "Lu": 0.0}, "threshold_shift_V": -0.88, "largest_force_left_eV_per_angstrom": 0.062, "dopants": {"Lu": {"effective_coordination_number": 5.59, "oxygen_bond_angstrom": 2.249, "share_of_its_oxygens_on_Si": 0.81, "share_of_its_oxygens_on_Hf": 0.19}, "Pa": {"effective_coordination_number": 5.48, "oxygen_bond_angstrom": 2.181, "share_of_its_oxygens_on_Si": 0.26, "share_of_its_oxygens_on_Hf": 0.58}}, "Si_O_Si_bridges": 40, "oxygens_on_one_Si": 17, "O_O_bonds": 0}, "structure_from_the_learned_potentials": {"cell_angstrom": [10.5, 10.5, 29.0], "elements": "Si Si O O O Si O Si Si O O Si O O Si O O O O O O Si O O Si Si Si Si O O O Si O O O O Si O Si O O O O O Si O O O Si O O Si O Si O O Si O O O Si O Si O O O O O Si O Si O O O O Hf O Hf O Hf O O Hf O Hf Hf O O Hf O O O Hf O Hf O Hf O O O Hf O Hf O Hf Hf O Hf O O O O O O O O O O O O Hf O O O O Hf Hf O O Hf O O O Hf Hf Hf O Hf O O Hf O O O O Pa Lu O O O Lu Lu O O O Pa O O Lu O O Pa O O O O O Pa", "tags": "011011000100011110110110101111011001110111111100100100111010000011000100212111112222122221121212211111221112212111212121221212121222212221112211111111111111111111111111", "positions_angstrom": [[5.265, 9.789, 6.105], [7.563, 5.721, 9.141], [0.466, 7.238, 12.194], [4.364, 3.748, 6.51], [8.54, 5.063, 10.339], [0.236, 5.773, 12.777], [2.082, 4.79, 7.16], [4.171, 7.804, 8.118], [0.012, 1.104, 6.832], [4.086, 10.298, 11.709], [4.382, 6.175, 7.838], [0.307, 8.926, 5.84], [2.952, 1.602, 7.315], [3.76, 2.294, 11.67], [8.956, 9.042, 11.126], [5.811, 2.569, 13.184], [6.17, 6.259, 12.513], [5.263, 8.869, 7.482], [9.721, 2.675, 10.578], [8.147, 7.879, 11.92], [6.665, 4.502, 8.631], [3.938, 8.636, 11.231], [1.784, 2.936, 9.051], [0.81, 10.486, 5.944], [8.69, 1.875, 14.777], [8.231, 9.89, 6.077], [1.158, 8.676, 12.353], [6.676, 7.422, 11.449], [9.162, 5.643, 13.324], [8.151, 10.432, 11.366], [0.596, 0.721, 8.33], [4.233, 3.077, 13.006], [3.637, 2.477, 14.387], [3.448, 6.298, 5.469], [4.139, 8.991, 5.179], [5.719, 8.72, 11.484], [2.896, 0.93, 11.406], [6.848, 2.192, 10.57], [2.056, 1.378, 8.648], [2.271, 8.83, 11.22], [9.276, 8.437, 9.655], [3.788, 9.501, 18.438], [6.712, 6.841, 9.952], [4.032, 4.684, 12.949], [9.975, 4.194, 10.228], [1.533, 1.038, 12.172], [1.498, 8.148, 5.049], [10.365, 4.466, 8.637], [8.489, 5.779, 14.832], [6.758, 9.815, 5.419], [2.825, 8.132, 7.26], [6.042, 3.298, 9.644], [8.307, 6.558, 7.93], [2.994, 7.885, 5.652], [4.069, 8.078, 9.693], [2.82, 0.646, 9.809], [4.622, 6.162, 13.127], [8.932, 0.849, 6.469], [10.333, 9.545, 11.865], [9.318, 9.075, 5.151], [3.603, 5.219, 6.73], [0.397, 2.699, 6.722], [4.455, 2.186, 7.116], [5.073, 0.924, 6.28], [5.608, 4.248, 10.874], [0.368, 4.799, 11.475], [5.297, 2.321, 8.516], [10.45, 8.149, 7.259], [1.056, 3.74, 7.83], [3.84, 7.434, 12.476], [9.045, 8.014, 8.088], [8.076, 9.159, 7.51], [2.127, 5.536, 23.891], [7.38, 4.235, 18.273], [9.122, 5.536, 23.888], [8.463, 7.736, 17.35], [5.678, 9.608, 20.2], [3.857, 5.701, 19.856], [2.092, 6.873, 20.175], [7.434, 0.294, 19.699], [9.116, 2.726, 23.947], [2.121, 0.285, 23.897], [0.374, 1.577, 23.525], [0.378, 0.324, 21.941], [8.937, 2.937, 18.01], [9.129, 9.415, 22.428], [9.127, 0.287, 23.899], [0.373, 3.05, 22.139], [3.875, 6.825, 23.523], [7.199, 1.623, 18.106], [9.001, 6.792, 19.084], [5.624, 7.975, 23.95], [7.353, 5.688, 19.779], [5.62, 0.285, 23.884], [2.176, 8.147, 18.643], [7.382, 0.318, 21.941], [2.125, 4.163, 22.42], [9.071, 4.543, 20.348], [2.078, 4.373, 20.178], [2.053, 1.579, 19.697], [5.664, 2.983, 18.654], [4.085, 1.695, 17.966], [9.12, 4.161, 22.421], [7.36, 5.572, 21.941], [0.335, 5.578, 19.745], [3.861, 0.472, 19.786], [9.325, 1.56, 19.444], [5.618, 4.165, 22.424], [2.127, 2.728, 23.948], [0.719, 9.566, 18.184], [2.125, 7.978, 23.949], [0.73, 1.554, 17.216], [2.111, 9.586, 20.326], [5.086, 10.378, 14.148], [7.379, 8.296, 22.138], [4.021, 4.273, 18.407], [5.62, 5.533, 23.902], [9.138, 9.702, 20.323], [3.862, 0.316, 21.936], [2.848, 0.075, 15.814], [5.625, 9.407, 22.42], [5.617, 2.726, 23.948], [2.147, 7.887, 16.231], [3.876, 8.292, 22.13], [6.699, 6.68, 17.836], [3.87, 1.576, 23.517], [1.172, 5.994, 16.062], [3.872, 3.04, 22.122], [5.684, 4.344, 20.278], [7.374, 6.825, 23.525], [0.378, 8.296, 22.128], [0.379, 5.573, 21.936], [7.367, 3.046, 22.129], [0.35, 0.25, 19.811], [0.377, 6.829, 23.519], [2.126, 9.414, 22.422], [3.879, 5.569, 21.939], [5.47, 8.277, 18.572], [5.608, 1.575, 20.083], [0.855, 6.616, 18.009], [7.37, 1.579, 23.519], [9.13, 7.976, 23.951], [7.388, 9.222, 18.228], [0.152, 4.031, 18.352], [8.602, 2.552, 13.275], [2.162, 3.031, 18.05], [5.946, 5.536, 16.159], [7.272, 4.702, 14.65], [2.179, 4.38, 16.45], [7.63, 7.014, 15.494], [9.951, 1.274, 12.088], [7.251, 4.023, 12.32], [5.571, 3.34, 16.417], [3.854, 6.96, 18.242], [1.672, 9.05, 13.843], [3.772, 8.771, 15.018], [5.637, 6.893, 20.102], [7.282, 1.119, 15.08], [6.178, 0.647, 11.893], [1.19, 5.625, 14.056], [4.625, 6.488, 14.717], [0.724, 10.225, 15.991], [9.946, 0.837, 14.473], [9.661, 5.74, 15.978], [9.674, 8.89, 16.165], [5.173, 8.645, 16.413], [9.016, 2.794, 16.051], [5.225, 1.515, 15.492]]}, "structure_after_r2SCAN": {"cell_angstrom": [10.5, 10.5, 29.0], "elements": "Si Si O O O Si O Si Si O O Si O O Si O O O O O O Si O O Si Si Si Si O O O Si O O O O Si O Si O O O O O Si O O O Si O O Si O Si O O Si O O O Si O Si O O O O O Si O Si O O O O Hf O Hf O Hf O O Hf O Hf Hf O O Hf O O O Hf O Hf O Hf O O O Hf O Hf O Hf Hf O Hf O O O O O O O O O O O O Hf O O O O Hf Hf O O Hf O O O Hf Hf Hf O Hf O O Hf O O O O Pa Lu O O O Lu Lu O O O Pa O O Lu O O Pa O O O O O Pa", "tags": "011011000100011110110110101111011001110111111100100100111010000011000100212111112222122221121212211111221112212111212121221212121222212221112211111111111111111111111111", "positions_angstrom": [[5.265, 9.789, 6.105], [7.579, 5.706, 9.13], [0.474, 7.142, 12.026], [4.364, 3.748, 6.51], [8.545, 5.026, 10.326], [0.258, 5.679, 12.622], [2.082, 4.79, 7.16], [4.171, 7.804, 8.118], [0.012, 1.104, 6.832], [4.128, 10.27, 11.62], [4.382, 6.175, 7.838], [0.307, 8.926, 5.84], [2.952, 1.602, 7.315], [3.711, 2.281, 11.533], [8.971, 8.979, 11.11], [5.766, 2.478, 13.104], [6.187, 6.182, 12.464], [5.263, 8.869, 7.482], [9.676, 2.608, 10.496], [8.169, 7.835, 11.934], [6.665, 4.502, 8.631], [3.987, 8.603, 11.213], [1.791, 2.933, 9.053], [0.81, 10.486, 5.944], [8.668, 1.714, 14.645], [8.231, 9.89, 6.077], [1.166, 8.571, 12.254], [6.707, 7.369, 11.446], [9.191, 5.526, 13.157], [8.19, 10.38, 11.31], [0.596, 0.721, 8.33], [4.203, 2.999, 12.891], [3.586, 2.34, 14.235], [3.448, 6.298, 5.469], [4.139, 8.991, 5.179], [5.748, 8.666, 11.498], [2.917, 0.876, 11.341], [6.854, 2.165, 10.549], [2.056, 1.378, 8.648], [2.321, 8.762, 11.183], [9.293, 8.389, 9.649], [3.852, 9.234, 18.161], [6.738, 6.832, 9.94], [3.995, 4.604, 12.857], [9.955, 4.126, 10.18], [1.571, 0.939, 12.145], [1.498, 8.148, 5.049], [10.365, 4.466, 8.637], [8.504, 5.649, 14.651], [6.758, 9.815, 5.419], [2.825, 8.132, 7.26], [6.047, 3.279, 9.626], [8.307, 6.558, 7.93], [2.994, 7.885, 5.652], [4.118, 8.043, 9.69], [2.805, 0.568, 9.759], [4.641, 6.048, 13.045], [8.932, 0.849, 6.469], [10.363, 9.473, 11.809], [9.318, 9.075, 5.151], [3.603, 5.219, 6.73], [0.397, 2.699, 6.722], [4.455, 2.186, 7.116], [5.073, 0.924, 6.28], [5.586, 4.21, 10.851], [0.433, 4.681, 11.366], [5.297, 2.321, 8.516], [10.45, 8.149, 7.259], [1.056, 3.74, 7.83], [3.873, 7.378, 12.466], [9.045, 8.014, 8.088], [8.076, 9.159, 7.51], [2.184, 5.19, 23.562], [7.353, 4.032, 17.946], [9.18, 5.19, 23.558], [8.601, 7.49, 17.114], [5.752, 9.326, 19.897], [3.925, 5.432, 19.54], [2.158, 6.559, 19.852], [7.53, 0.01, 19.416], [9.173, 2.381, 23.618], [2.178, -0.06, 23.568], [0.431, 1.232, 23.196], [0.434, -0.022, 21.612], [8.97, 2.768, 17.894], [9.186, 9.069, 22.098], [9.184, -0.059, 23.569], [0.43, 2.704, 21.809], [3.932, 6.48, 23.194], [7.283, 1.405, 17.89], [9.057, 6.51, 18.916], [5.681, 7.63, 23.621], [7.384, 5.432, 19.49], [5.677, -0.061, 23.554], [2.24, 7.895, 18.359], [7.439, -0.027, 21.611], [2.182, 3.817, 22.09], [9.098, 4.143, 19.958], [2.141, 4.052, 19.813], [2.136, 1.297, 19.42], [5.718, 2.705, 18.397], [4.148, 1.442, 17.681], [9.177, 3.815, 22.092], [7.418, 5.226, 21.612], [0.355, 5.328, 19.442], [3.923, 0.2, 19.496], [9.385, 1.297, 19.221], [5.674, 3.82, 22.094], [2.184, 2.382, 23.618], [0.767, 9.311, 17.877], [2.182, 7.632, 23.62], [0.79, 1.295, 17.004], [2.15, 9.278, 20.008], [5.073, 10.198, 13.984], [7.436, 7.95, 21.809], [4.109, 4.029, 18.082], [5.677, 5.188, 23.572], [9.224, 9.401, 19.997], [3.92, -0.029, 21.606], [2.941, -0.178, 15.623], [5.682, 9.061, 22.091], [5.674, 2.38, 23.618], [2.202, 7.681, 16.033], [3.933, 7.946, 21.801], [6.816, 6.47, 17.607], [3.926, 1.23, 23.188], [1.199, 5.804, 15.859], [3.929, 2.694, 21.793], [5.734, 4.052, 19.984], [7.431, 6.479, 23.196], [0.434, 7.95, 21.799], [0.436, 5.227, 21.607], [7.424, 2.7, 21.799], [0.421, -0.006, 19.494], [0.434, 6.484, 23.19], [2.183, 9.068, 22.092], [3.936, 5.223, 21.61], [5.555, 8.039, 18.282], [5.642, 1.295, 19.818], [0.802, 6.466, 17.758], [7.427, 1.234, 23.19], [9.187, 7.63, 23.621], [7.497, 8.978, 17.959], [0.242, 3.821, 18.034], [8.621, 2.444, 13.168], [2.215, 2.8, 17.81], [5.977, 5.255, 16.044], [7.303, 4.559, 14.48], [2.21, 4.21, 16.246], [7.67, 6.891, 15.285], [9.988, 1.202, 11.998], [7.274, 3.911, 12.236], [5.629, 3.08, 16.161], [3.935, 6.707, 17.929], [1.634, 8.902, 13.763], [3.84, 8.547, 14.863], [5.671, 6.617, 19.819], [7.249, 0.946, 14.808], [6.244, 0.571, 11.896], [1.232, 5.52, 13.874], [4.656, 6.308, 14.646], [0.758, 10.015, 15.742], [9.922, 0.673, 14.353], [9.665, 5.573, 15.806], [9.766, 8.625, 15.882], [5.309, 8.506, 16.183], [9.01, 2.614, 15.924], [5.165, 1.301, 15.309]]}, "run_times": ["melt and quench of 2 cells with the learned potential PET-MAD, 64 runs (168 atoms): 2,762 to 5,632 s each on 4 vCPUs (AMD EPYC, Intel Xeon).", "r²SCAN relaxation, 128 runs (168 atoms): 359 to 2,607 s each on 16 vCPUs (AMD EPYC, Intel Xeon).", "HSE06 single point, 4 runs (168 atoms): 468 to 1,078 s each on 16 vCPUs (AMD EPYC, Intel Xeon)."]}